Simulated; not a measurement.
{"formula": "KTlSeO3", "space_group": "P-3m1", "property": "relaxed structure and formation energy", "method": {"name": "r²SCAN", "program": "our DFT code", "known_error": "On oxides and halides in our tests, it missed measured formation enthalpies by 0.07 eV per atom and volumes by 1% on average. Its competing phases and elements may have used any of our builds. Put on one zero, their energies agreed within 0.13 meV per atom in nine of ten, but about one magnetic run in fifty ended in another state."}, "notes": ["A learned potential took the relaxation's first steps, and DFT finished it. No distortion of lower symmetry was looked for, except any that an order of spins or orbitals brings, so the crystal may be unstable against one.", "The values with spin–orbit coupling rest on a further run, with no atom moved. All the others leave it out. In our tests on six compounds, our DFT code and VASP differed by 0.01 eV per atom on average in the coupling's effect on the formation energy.", "The hull is built from a list of measured and predicted phases of these elements, in the same method. Most of those were relaxed by a learned potential and then loosely by DFT, which in a few left the potential's cell as it was.", "Without spin–orbit coupling, which lowers free atoms of Tl, Pb, Bi and Po, the cohesive energy is too high.", "A label such as K1 counts that element's sites, in the structure's order.", "The formation energy is relative to bcc K, hcp Tl, trigonal Se and O₂ molecules.", "Our list of phases has no other structure of this formula, so none was compared.", "The gap in r²SCAN is typically 20 to 30% too narrow, by our tests.", "With spin–orbit coupling a gap in r²SCAN is usually too narrow, so it needn't be nearer the real one than the gap without."], "values": {"formation_energy_eV_per_atom": -1.254, "energy_above_hull_meV_per_atom": 6, "cohesive_energy_eV_per_atom": 3.58, "band_gap_eV": 3.46, "gap_is_direct": true, "least_direct_gap_eV": 3.46, "density_g_per_cm3": 5.25, "volume_Å3_per_atom": 19.54, "magnetic_order": "none", "formation_energy_with_spin_orbit_eV_per_atom": -1.222, "band_gap_with_spin_orbit_eV": 3.24, "least_direct_gap_with_spin_orbit_eV": 3.24, "dimensions_of_bonding": 3, "is_polar": false, "nearest_neighbours_Å": {"Se–O": 1.7, "K–O": 2.62, "Tl–O": 3.08}, "neighbours": {"K1": "6 O at 2.62 Å [KO₆ octahedron, angles 85 to 95°]", "K2": "6 O at 2.78 Å [KO₆ octahedron, angles 79 to 101°]", "Tl": "9 O (3 at 3.08 and 6 at 3.16 Å)", "Se": "3 O at 1.70 Å [SeO₃ trigonal pyramid]", "O": "1 Se at 1.70 Å, 2 K at 2.62 and 2.78 Å and 3 Tl (1 at 3.08 and 2 at 3.16 Å)"}, "shortest_distances_of_other_pairs_Å": {"Tl–Se": 3.4, "K–K": 3.55, "K–Tl": 3.71}, "lowest_mixture_of_other_formulas": [{"formula": "K2SeO3", "space_group": "P-3", "share_of_atoms": 0.5, "formation_energy_eV_per_atom": -1.605, "structure_is_by_analogy": true}, {"formula": "Tl2SeO3", "space_group": "P2_1/c", "share_of_atoms": 0.5, "formation_energy_eV_per_atom": -0.916, "structure_is_from": "OQMD"}], "energy_above_that_mixture_meV_per_atom": 6}, "structure": {"cell": {"a": 6.178, "c": 7.095}, "sites": [["K", "1a", 0, 0, 0], ["K", "1b", 0, 0, 0.5], ["Tl", "2d", "1/3", "2/3", 0.1437], ["Se", "2d", "1/3", "2/3", 0.6643], ["O", "6i", 0.1904, 0.8096, 0.7674]], "relaxed_in": "r²SCAN", "before_relaxation": {"source": "a guess, made by putting other elements into another crystal's structure, and relaxing or resizing it with learned potentials", "space_group": "P-3m1", "cell": {"a": 6.175, "c": 7.109}, "sites": [["K", "1a", 0, 0, 0], ["K", "1b", 0, 0, 0.5], ["Tl", "2d", "1/3", "2/3", 0.1403], ["Se", "2d", "1/3", "2/3", 0.6644], ["O", "6i", 0.1904, 0.8096, 0.7675]]}}, "notes_on_the_results": {"notes": ["Through its 9 O, Tl shares faces with 3 Tl and 1 Se, edges with 3 Se, and corners with 6 Tl. Through its 3 O, Se shares a face with 1 Tl, and edges with 3 Tl. That count leaves out K.", "The relaxed crystal is itself among the listed phases, one built by analogy with a form of RbKSeO₃.", "No moments survive from a start with parallel spins.", "The band gap is direct, at M."]}, "run_times": {"relaxation_and_ground_state": ["The learned potential PET-MAD, first guess at the structure, which DFT may not use (12 atoms): 9 s on 4 vCPUs (AMD EPYC).", "Our DFT code, r²SCAN single point, 3 runs (12 atoms): from 7 s (36 k-points) to 25 s (4×4×4 k-mesh, spin-polarised) on 4 vCPUs (Intel Xeon), summing to 44 s.", "Our DFT code, r²SCAN relaxation (12 atoms, 4×4×4 k-mesh, 5 steps): 22 s on 4 vCPUs (Intel Xeon).", "Our DFT code, r²SCAN single point with band energies, 2 runs (12 atoms, 4×4×4 k-mesh): 8 s (bands at 6 k-points) and 19 s (bands at 38 k-points) on 4 vCPUs (Intel Xeon).", "Our DFT code, r²SCAN+SOC single point with band energies, 2 runs (12 atoms, 36 k-points): 6 s (bands at 8 k-points) and 23 s (with a search for the band edges over many further k-points) on 16 vCPUs (Intel Xeon).", "Together these used 15 vCPU-minutes."]}}